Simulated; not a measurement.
{"formula": "K4Mn3F12", "space_group": "I4_1/amd", "property": "magnetic ordering temperature, exchange couplings and magnons", "method": {"name": "r²SCAN+U (U = 1.7 eV on Mn) fit to collinear orders' energies, with a classical Monte Carlo", "program": "The DFT code and UppASD 6.0.2", "known_error": "On oxides and fluorides with a U it was mostly too low, and came within a quarter of the measured ordering temperature for 7 of 9 in our first test but only 1 of 11 in a second, where it gave 0.1 to 2 times the measured one, and it was far too high for a ferromagnetic iodide."}, "notes": ["The couplings are from the energies of collinear orders, with the relaxed crystal held. 12 runs were made, in cells of up to 76 atoms. The k-meshes have 8 to 16 points.", "The magnons are from linear spin-wave theory without anisotropy.", "The Curie–Weiss temperature is much rougher than an ordering temperature, and can have the wrong sign where couplings compete.", "A coupling's neighbours are the number of such pairs that an atom of its first site has, on average.", "With a U the couplings and magnons may still be too strong. Classical spins order too low, which can hide that in the temperature.", "An element's sites are numbered as they come in the structure.", "The remaining notes are on the crystal's structure and ground state.", "In our tests on five chlorides and bromides, the gap in r²SCAN with a U was up to 1.5 eV too narrow. We have tested no fluoride, whose gap may be several eV too narrow.", "r²SCAN+U can choose the wrong magnetic order, or give one to a crystal that really has none."], "values": {"neel_temperature_K": 117, "mean_field_temperature_K": 207, "curie_weiss_temperature_K": -33, "model_keeps_the_order": true, "magnon_bandwidth_meV": 37, "fastest_magnon_speed_km_per_s": 5.4, "mean_spins_with_what_they_induce_μB": {"Mn1": 5.0, "Mn2": 4.0}, "chief_couplings": [{"pair": "Mn1–Mn2", "distance_Å": 4.0, "neighbours": 2, "spins": "parallel", "J_meV": 16.3}, {"pair": "Mn1–Mn2", "distance_Å": 4.18, "neighbours": 4, "spins": "opposed", "J_meV": -11.3}, {"pair": "Mn2–Mn2", "distance_Å": 5.74, "neighbours": 2, "spins": "opposed", "J_meV": 0.45}, {"pair": "Mn2–Mn2", "distance_Å": 5.84, "neighbours": 4, "spins": "opposed", "J_meV": 0.42}, {"pair": "Mn2–Mn2", "distance_Å": 5.91, "neighbours": 4, "spins": "parallel", "J_meV": -0.34}, {"pair": "Mn1–Mn1", "distance_Å": 5.84, "neighbours": 4, "spins": "opposed", "J_meV": -0.2}]}, "structure": {"origin_choice": 2, "cell": {"a": 8.356, "c": 16.31}, "sites": [["K", "16f", 0.2756, 0, 0], ["Mn", "4a", 0, 0.75, 0.125], ["Mn", "8e", 0, 0.25, 0.1205], ["F", "8e", 0, 0.25, 0.0035], ["F", "8e", 0, 0.25, 0.2346], ["F", "16h", 0, 0.0025, 0.8789], ["F", "16h", 0, 0.0299, 0.6305]], "relaxed_in": "r²SCAN+U (U = 1.7 eV on Mn)", "starting_structure": "a measured one from the Crystallography Open Database"}, "ground_state": {"method": "r²SCAN+U", "program": "dft", "energy_above_hull_meV_per_atom": 0, "magnetic_order": "antiferromagnetic"}, "notes_on_the_results": {"notes": ["They are fitted to E = −Σ J e·e over pairs of unit vectors, so a positive J favours parallel spins. There are 7 couplings, out to 5.9 Å, which take in those of longer bonds. Of the couplings, 1 is too small to tell from none, and taken as none. The fit misses the energies by 0.17 meV per spin, where those energies span 52 meV per spin.", "All of one atom's couplings add up to: Mn1 +78.6, Mn2 +35.0 meV. In such a sum each counts as positive where it favours this order. In the model, parallel spins lie 29 meV per spin above this order, with the structure held.", "In the model this order is stable against every small turn, so no spiral, canting or other order lies lower.", "With the same couplings, quantum spins that all had one S would have mean-field and Curie–Weiss temperatures (S + 1)/S times as large as these classical ones. But the model's moments differ in size, and if the real spins do too, no such factor holds."]}, "run_times": {"this_property": ["r²SCAN+U single point, 9 runs (38 atoms, 16 k-points, spin-polarised): 33 to 64 s each on 4 vCPUs (AMD EPYC), summing to 7.2 min.", "r²SCAN+U single point, 3 runs (76 atoms, 8 k-points, spin-polarised): 25 to 34 s each on 16 vCPUs (AMD EPYC), summing to 91 s.", "UppASD, classical Heisenberg Monte Carlo temperature scan with the model's ground state and spin waves (6 spins and 36 couplings per cell, supercells of some thousands of spins): 23 s on 16 vCPUs (AMD EPYC).", "Together these used 59 vCPU-minutes."]}}